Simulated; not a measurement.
{"material": "amorphous SiO₂/largely crystalline HfO₂ with an oxide layer of Lu, at 3.6×10¹⁴ cations/cm²", "family": "thinner and thicker dipole layers between amorphous silica and largely crystalline hafnia", "design": {"dopant": "Lu", "codopant": null, "share": 50, "cations": 4}, "added_cations_1e14_per_cm2": {"Lu": 3.63}, "method": "Learned potentials made this structure. NEP89 quenched the two films, and PET-MAD relaxed them, and then, with every mass set to 25 u, melted the middle of the stack at 5000 K, held it at 3200 K for 4.5 ps, cooled it to 1400 K in 9 ps and then to 100 K, and relaxed it. r²SCAN at 500 eV (PAW, Γ point, dipole correction) then relaxed it for up to 12 steps, towards 0.12 eV/Å. Atoms tagged 0 stayed where the potentials put them, and those tagged 2 moved as one body. The undoped stacks' and crystalline oxides' values were calculated beforehand in the DFT code, with the same PAW files. A threshold shift is the vacuum step of a blank, which is the same stack with a layer of HfO₂, less this stack's. The blank's layer has as many cations as this one. What HSE06 adds to the blank is taken from a blank with eight. No cell was tested for whether bonds still join the silica to the hafnia.", "check_against_measurements": "At this dose the method failed its check. With La, Al and Y, mean shifts from the blank were 0.165 V off, where predicting no shift gives 0.166, though the three came out in the measured order. From the stack with no layer, which wasn't the check's zero, they were 0.05 V off. The measured values were interpolated or scaled from other doses, and the other elements and quantities are unchecked at this one. No measured shift was compared for Lu.", "limits": "There is no silicon channel, gate metal or fixed charge, and the layer was put at the interface by hand. The potentials have no explicit long-range electrostatics. PET-MAD's energies favour large dipoles more than r²SCAN's do, so it probably exaggerates differences between layers. The slab's free faces can set its gap. The melt's height is fixed by an assumed volume for each oxide, which the added thickness mostly repeats.", "note": "This is one small glass. Its step scatters from glass to glass by 0.6 to 1.2 V, depending on the layer, so only the mean of many is a prediction. A state's shares are as the DFT code divides it among the atoms, and another division would give other shares.", "zero_of_the_shifts": "The blank only adds HfO₂ to HfO₂, which should shift nothing, yet its vacuum step lies 0.21 ± 0.05 V from that of the stack with no layer, for an unknown cause. So the zero of these shifts is unsure by about that much, and those from the blank were mostly more negative than the measured ones. This layer's mean shift is negative from the blank and positive from the stack with no layer, so the calculation doesn't show which way it moves a threshold.", "threshold_shift_of_all_cells_V": {"mean": -0.047, "standard_error": 0.087, "cells": 128, "mean_from_the_stack_with_no_layer": 0.166}, "r2SCAN": {"vacuum_step_hafnia_less_silica_eV": -1.382, "slab_gap_eV": 4.192, "highest_filled_state_shares": {"O": 0.95, "Si": 0.0, "Hf": 0.05, "Lu": 0.0}, "lowest_empty_state_shares": {"O": 0.39, "Si": 0.01, "Hf": 0.59, "Lu": 0.01}, "threshold_shift_V": 0.463, "largest_force_left_eV_per_angstrom": 0.094, "dopants": {"Lu": {"effective_coordination_number": 5.91, "oxygen_bond_angstrom": 2.237, "share_of_its_oxygens_on_Si": 0.74, "share_of_its_oxygens_on_Hf": 0.58}}, "Si_O_Si_bridges": 43, "oxygens_on_one_Si": 12, "O_O_bonds": 0}, "structure_from_the_learned_potentials": {"cell_angstrom": [10.5, 10.5, 28.0], "elements": "O Si O Si O O O O O O Si O Si O O O O Si O Si O O O Si O O Si O O O O Si Si Si O O Si O Si O O O O O O O Si Si Si O Si O Si Si O Si O O O O Si O Si Si O O O O O O Si O O Hf O O Hf Hf Hf Hf O Hf O O Hf O Hf Hf Hf Hf O Hf O O O Hf O O Hf Hf O O O O O O O O O O O Hf Hf O O O O O Hf O Hf Hf O Hf Hf O O O Hf O O O O O O O Hf O O O O O O O O O O Lu Lu O Lu Lu O O", "tags": "0111001110100100101001000110011000001110001100011101000001111011111110112112122221121222211112211221122221221212112122212112111222211211111212111111111111", "positions_angstrom": [[3.092, 1.121, 7.709], [8.243, 8.365, 10.687], [5.124, 6.148, 10.117], [1.132, 6.064, 14.85], [2.183, 6.984, 5.918], [3.866, 6.94, 7.959], [1.684, 2.283, 9.63], [9.652, 8.298, 9.816], [2.198, 1.0, 12.067], [9.058, 6.115, 8.627], [2.27, 10.107, 11.27], [5.565, 9.463, 7.551], [1.804, 0.98, 8.675], [0.474, 6.437, 10.892], [3.583, 2.873, 5.895], [0.832, 9.074, 6.556], [3.745, 9.436, 11.328], [8.568, 6.41, 7.117], [1.912, 10.214, 9.684], [7.041, 9.083, 8.112], [3.903, 4.361, 8.192], [7.851, 6.845, 11.034], [1.005, 6.893, 8.23], [4.42, 4.039, 6.678], [9.868, 6.897, 6.227], [0.275, 7.436, 15.015], [4.713, 9.911, 15.354], [9.535, 0.22, 5.548], [8.294, 2.97, 8.178], [10.451, 2.187, 11.863], [8.581, 9.078, 12.096], [8.001, 0.454, 6.081], [0.483, 0.132, 6.283], [3.167, 1.306, 6.104], [6.786, 10.088, 5.343], [8.024, 4.979, 6.494], [1.944, 5.664, 11.524], [6.122, 5.434, 12.408], [8.804, 2.371, 12.169], [7.524, 7.674, 7.359], [7.779, 2.079, 5.902], [0.487, 0.898, 7.73], [7.104, 9.003, 9.721], [8.431, 6.14, 13.285], [7.997, 10.326, 7.61], [5.934, 3.531, 6.885], [3.774, 6.914, 6.314], [8.502, 3.38, 9.722], [0.816, 3.065, 10.714], [8.824, 1.396, 13.437], [7.532, 3.424, 6.826], [3.444, 5.97, 12.236], [3.947, 5.738, 9.065], [5.308, 9.598, 5.954], [4.627, 8.132, 5.602], [0.841, 7.464, 6.706], [4.285, 0.281, 5.536], [7.64, 4.539, 10.424], [1.126, 9.311, 12.158], [5.26, 7.746, 12.503], [4.784, 9.377, 12.562], [4.343, 5.45, 5.85], [10.346, 6.868, 9.397], [4.917, 6.314, 11.714], [10.08, 3.75, 9.917], [1.251, 6.119, 13.194], [1.612, 4.073, 11.647], [2.614, 5.688, 9.972], [5.499, 6.695, 17.425], [1.712, 0.873, 5.472], [7.731, 5.399, 11.864], [8.183, 2.08, 10.71], [3.811, 3.03, 20.65], [6.949, 8.198, 17.063], [3.587, 10.429, 16.482], [9.011, 8.276, 22.605], [1.394, 4.416, 17.171], [10.308, 3.025, 22.233], [2.397, 8.277, 21.132], [5.06, 3.025, 22.234], [6.532, 10.025, 20.842], [6.667, 0.958, 17.468], [5.373, 8.418, 15.496], [9.06, 6.524, 20.647], [9.929, 8.968, 16.247], [9.011, 1.278, 22.604], [10.308, 6.524, 22.232], [10.309, 10.024, 22.234], [7.645, 1.275, 21.129], [0.585, 0.686, 13.278], [3.077, 8.234, 18.89], [4.194, 2.907, 18.521], [5.09, 4.695, 18.796], [9.06, 10.024, 20.647], [3.762, 8.278, 22.608], [6.58, 4.772, 17.3], [8.254, 3.445, 16.721], [3.762, 4.782, 22.609], [2.396, 4.778, 21.133], [3.922, 6.398, 18.591], [5.774, 2.844, 17.182], [0.952, 4.776, 22.655], [3.762, 1.278, 22.607], [9.012, 4.777, 22.605], [1.283, 6.527, 20.844], [5.996, 0.445, 15.433], [9.062, 3.026, 20.646], [6.205, 8.274, 22.653], [7.851, 4.705, 19.002], [6.533, 3.025, 20.844], [2.64, 1.197, 18.827], [5.059, 10.024, 22.234], [1.789, 1.26, 16.706], [8.174, 10.004, 16.81], [6.204, 1.275, 22.655], [10.024, 9.742, 14.271], [1.282, 3.026, 20.845], [1.283, 10.027, 20.845], [7.646, 4.775, 21.129], [7.974, 1.522, 18.876], [2.395, 1.277, 21.133], [9.179, 6.535, 18.577], [10.388, 4.86, 18.442], [7.645, 8.276, 21.13], [3.911, 10.078, 18.577], [1.381, 1.518, 14.799], [5.192, 1.195, 18.914], [3.811, 10.027, 20.649], [5.059, 6.525, 22.233], [6.532, 6.525, 20.842], [3.811, 6.528, 20.649], [8.066, 6.316, 16.912], [7.742, 8.0, 18.947], [0.954, 8.276, 22.657], [5.742, 9.604, 17.883], [2.922, 3.07, 16.934], [9.189, 3.109, 18.466], [2.544, 4.921, 18.839], [0.382, 2.572, 17.425], [0.954, 1.275, 22.657], [0.207, 4.775, 15.353], [6.204, 4.774, 22.655], [2.291, 5.895, 15.994], [0.7, 10.206, 16.961], [6.569, 5.053, 15.256], [3.934, 9.784, 13.916], [10.403, 7.725, 17.715], [10.213, 7.847, 12.942], [8.611, 4.486, 14.861], [7.914, 8.208, 15.101], [7.709, 10.134, 14.011], [6.483, 6.875, 14.244], [8.373, 3.846, 12.711], [6.148, 10.16, 12.621]]}, "structure_after_r2SCAN": {"cell_angstrom": [10.5, 10.5, 28.0], "elements": "O Si O Si O O O O O O Si O Si O O O O Si O Si O O O Si O O Si O O O O Si Si Si O O Si O Si O O O O O O O Si Si Si O Si O Si Si O Si O O O O Si O Si Si O O O O O O Si O O Hf O O Hf Hf Hf Hf O Hf O O Hf O Hf Hf Hf Hf O Hf O O O Hf O O Hf Hf O O O O O O O O O O O Hf Hf O O O O O Hf O Hf Hf O Hf Hf O O O Hf O O O O O O O Hf O O O O O O O O O O Lu Lu O Lu Lu O O", "tags": "0111001110100100101001000110011000001110001100011101000001111011111110112112122221121222211112211221122221221212112122212112111222211211111212111111111111", "positions_angstrom": [[3.092, 1.121, 7.709], [8.272, 8.299, 10.647], [5.194, 6.028, 10.056], [1.377, 5.945, 14.78], [2.183, 6.984, 5.918], [3.866, 6.94, 7.959], [1.769, 2.267, 9.629], [9.681, 8.26, 9.793], [2.275, 0.837, 11.998], [9.058, 6.115, 8.627], [2.334, 9.964, 11.171], [5.565, 9.463, 7.551], [1.804, 0.98, 8.675], [0.467, 6.338, 10.887], [3.583, 2.873, 5.895], [0.832, 9.074, 6.556], [3.801, 9.263, 11.189], [8.568, 6.41, 7.117], [1.922, 10.162, 9.611], [7.041, 9.083, 8.112], [3.903, 4.361, 8.192], [7.835, 6.788, 10.984], [1.005, 6.893, 8.23], [4.42, 4.039, 6.678], [9.868, 6.897, 6.227], [0.458, 7.266, 14.946], [4.822, 9.631, 15.193], [9.535, 0.22, 5.548], [8.294, 2.97, 8.178], [10.519, 2.045, 11.795], [8.674, 8.968, 12.058], [8.001, 0.454, 6.081], [0.483, 0.132, 6.283], [3.167, 1.306, 6.104], [6.786, 10.088, 5.343], [8.024, 4.979, 6.494], [2.031, 5.563, 11.531], [6.242, 5.256, 12.347], [8.876, 2.229, 12.124], [7.524, 7.674, 7.359], [7.779, 2.079, 5.902], [0.487, 0.898, 7.73], [7.127, 8.977, 9.717], [8.578, 6.02, 13.168], [7.997, 10.326, 7.61], [5.934, 3.531, 6.885], [3.774, 6.914, 6.314], [8.555, 3.29, 9.709], [0.849, 2.993, 10.698], [8.904, 1.202, 13.347], [7.532, 3.424, 6.826], [3.604, 5.585, 12.2], [3.947, 5.738, 9.065], [5.308, 9.598, 5.954], [4.627, 8.132, 5.602], [0.841, 7.464, 6.706], [4.285, 0.281, 5.536], [7.723, 4.467, 10.387], [1.191, 9.151, 12.042], [5.266, 7.536, 12.418], [4.843, 9.17, 12.421], [4.343, 5.45, 5.85], [10.361, 6.824, 9.398], [5.009, 6.086, 11.655], [10.129, 3.661, 9.88], [1.468, 6.082, 13.122], [1.626, 3.995, 11.635], [2.631, 5.753, 9.988], [5.727, 6.392, 17.255], [1.712, 0.873, 5.472], [7.839, 5.316, 11.792], [8.239, 1.974, 10.664], [4.053, 2.697, 20.435], [7.129, 7.906, 16.901], [3.73, 10.156, 16.328], [9.253, 7.944, 22.389], [1.608, 4.13, 16.981], [10.55, 2.692, 22.017], [2.639, 7.945, 20.916], [5.302, 2.693, 22.019], [6.774, 9.693, 20.627], [6.846, 0.659, 17.3], [5.414, 8.125, 15.371], [9.302, 6.192, 20.431], [10.129, 8.788, 16.172], [9.253, 0.946, 22.389], [10.55, 6.192, 22.017], [10.551, 9.692, 22.018], [7.887, 0.943, 20.914], [0.643, 0.489, 13.155], [3.277, 7.915, 18.698], [4.39, 2.602, 18.32], [5.276, 4.394, 18.583], [9.302, 9.692, 20.432], [4.004, 7.946, 22.392], [6.767, 4.455, 17.116], [8.473, 3.158, 16.514], [4.004, 4.45, 22.393], [2.638, 4.446, 20.918], [4.094, 6.088, 18.348], [5.973, 2.537, 16.99], [1.194, 4.443, 22.439], [4.004, 0.946, 22.392], [9.254, 4.444, 22.39], [1.525, 6.195, 20.628], [6.119, 0.137, 15.288], [9.304, 2.693, 20.431], [6.447, 7.942, 22.437], [8.066, 4.391, 18.792], [6.775, 2.692, 20.628], [2.858, 0.915, 18.647], [5.301, 9.692, 22.018], [1.997, 0.992, 16.53], [8.344, 9.744, 16.666], [6.446, 0.943, 22.44], [10.124, 9.54, 14.203], [1.524, 2.693, 20.63], [1.525, 9.695, 20.629], [7.888, 4.443, 20.914], [8.185, 1.225, 18.672], [2.637, 0.944, 20.918], [9.402, 6.222, 18.364], [10.611, 4.562, 18.242], [7.887, 7.944, 20.914], [4.099, 9.765, 18.387], [1.479, 1.272, 14.671], [5.386, 0.889, 18.726], [4.053, 9.694, 20.434], [5.301, 6.192, 22.017], [6.774, 6.192, 20.627], [4.053, 6.196, 20.433], [8.318, 5.971, 16.673], [7.956, 7.671, 18.736], [1.196, 7.943, 22.441], [5.924, 9.291, 17.724], [3.131, 2.79, 16.718], [9.398, 2.807, 18.256], [2.759, 4.575, 18.653], [0.598, 2.305, 17.237], [1.196, 0.942, 22.441], [0.483, 4.605, 15.186], [6.446, 4.442, 22.439], [2.535, 5.745, 15.929], [0.915, 9.961, 16.925], [6.698, 4.784, 15.105], [4.005, 9.552, 13.784], [10.599, 7.462, 17.572], [10.289, 7.671, 12.873], [8.82, 4.42, 14.786], [7.981, 7.949, 14.958], [7.806, 9.914, 13.891], [6.504, 6.633, 14.153], [8.502, 3.71, 12.663], [6.215, 9.933, 12.496]]}, "run_times": ["melt and quench of 2 cells with the learned potential PET-MAD, 64 runs (154 atoms): 1,735 to 4,875 s each on 4 vCPUs (AMD EPYC, Intel Xeon).", "r²SCAN relaxation, 128 runs (154 atoms): 93 to 988 s each on 16 vCPUs (AMD EPYC, Intel Xeon).", "HSE06 single point, 4 runs (154 atoms): 385 to 633 s each on 16 vCPUs (AMD EPYC, Intel Xeon)."]}